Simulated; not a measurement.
{"formula": "Cr2(CN2)3", "space_group": "R-3c", "property": "magnetic ground state among collinear orders", "method": {"name": "r²SCAN", "program": "dft", "known_error": "On insulators without a U in our tests, it told rightly whether a magnet has a net moment or is an antiferromagnet in 124 of 135, missed measured ordered moments by 0.4 μB on average, and gave an order to 9 of 22 that really have none."}, "notes": ["The moments are spins alone, and a site's is that within a sphere whose radius is about 0.4 of its atom's shortest bond."], "caution": "Some of these results are doubtful; see the notes after them.", "structure": {"cell": {"a": 5.497, "c": 27.956}, "sites": [["Cr", "12c", 0, 0, 0.1653], ["C", "18e", 0.3166, 0, 0.25], ["N", "36f", 0.0018, 0.381, 0.5405]], "relaxed_in": "r²SCAN", "starting_structure": "a calculated one from the Materials Project"}, "values": {"magnetic_order": "ferromagnetic", "kind_of_order_is_decided_in_this_method": true, "net_moment_μB_per_formula_unit": 6.0, "magnetisation_T": 0.57, "site_moments_μB": {"Cr": 2.48, "C": 0.03}, "list_of_orders": [{"order": "parallel spins", "energy_meV_per_magnetic_atom": 0}, {"order": "spins opposed in 1/3 of the Cr–Cr pairs at 3.17 Å, none at 4.74 Å and 1/3 at 5.57 Å", "energy_meV_per_magnetic_atom": 17.5}, {"order": "spins opposed in 1/3 of the Cr–Cr pairs at 3.17 Å, none at 4.74 Å and 2/3 at 5.57 Å", "energy_meV_per_magnetic_atom": 23}, {"order": "spins opposed in 2/3 of the Cr–Cr pairs at 3.17 Å, all at 4.74 Å and 1/3 at 5.57 Å", "energy_meV_per_magnetic_atom": 34}, {"order": "spins opposed in all of the Cr–Cr pairs at 3.17 Å, none at 4.74 Å and none at 5.57 Å", "energy_meV_per_magnetic_atom": 37}]}, "ground_state": {"method": "r²SCAN", "program": "dft", "energy_above_hull_meV_per_atom": 51}, "notes_on_the_results": {"notes": ["By their coarse meshes of k-points, the list's energies can be several meV off.", "This is the lowest state found from ten collinear starts. The list's distances and energies, per Cr, are from rougher runs with fewer k-points, on the structure relaxed from parallel spins. With the two compared states relaxed and with the full k-points, the best other state of short period lies 22 meV per Cr higher. An order that turns over less often, as with two layers up and two down, lies closer to parallel spins, at +17.5 meV per Cr in the rougher runs, but isn't counted as the best other state. The list leaves out further states, from +36 up.", "Without a U, the gap in r²SCAN of a compound with moments on an open d shell can be several times too narrow."]}}